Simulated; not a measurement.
{"material": "amorphous Si₉₅B₅ oxynitride with 20% N", "nominal_atomic_percent": {"B": 1.79, "N": 12.85, "O": 51.38, "Si": 33.98}, "how_its_cells_were_made": "The learned potential PET-MAD-S 1.6 cooled 6 melts of about 99 atoms (starting temperature 4200 to 4500 K) at 120 K/ps, with its pressure corrected to DFT's, to 45% of their starting temperature, and then to 300 K in a few ps. VASP, in r²SCAN+rVV10 without spin, then relaxed each glass's atoms and volume at 0 K. Springs kept the hot anions from pairing. So fast a quench leaves more disorder than a real glass has, and the composition may really crystallise or unmix.", "caution": "Some of these results are doubtful; see the notes after them.", "cells": 6, "density": {"method": "The volume that VASP's r²SCAN+rVV10 gave after the learned potential's quench.", "known_error": "It was 4% from the measured density (root mean square) in 45 oxide glasses and dense films.", "caution": "Some of these results are doubtful; see the notes after them.", "g_per_cm3": 2.35, "notes_on_the_results": {"caution": ["In cell 4, 8.7% of the volume lies over 2.2 Å from any atom, where another cell of this glass has 1%. Such holes can put the density, the conductivity and the dielectric constants far under a dense film's."]}}, "thermal_conductivity": {"method": "Calculated by the harmonic theory of Allen and Feldman, in r²SCAN+rVV10 without spin, by our plane-wave PAW DFT code. That relaxed each cell's atoms again at its volume, to 0.003 eV/Å, and found its force constants by perturbation theory, at 500 eV and Γ. They were interpolated to 4×4×4 wavevectors, with the long-ranged forces of the Born charges. A mode's diffusivity sums its couplings to the others by the heat flux, and we gave that sum's delta function a Gaussian's standard deviation of 1.5 to 1.7 meV, which is four spacings of the lower half of the modes. The modes have Bose–Einstein statistics, and the structure is frozen at every temperature. Anharmonicity, the long free paths of sound waves, any electrons' heat and a film's interfaces are left out.", "known_error": "It usually reads low, and it failed its check on films. For about 55 bulk oxide glasses at room temperature, it gave a median 0.8 of the measured value, and 0.65 to 1.1 for eight in ten. About a quarter of those were measured as diffusivities, which we multiplied by our own heat capacities. For 19 oxide and nitride films the median was 0.8 too, but that range was 0.5 to 1.6, and it predicted the changes between one laboratory's films no better than assuming none. In–Zn and In–Ga–Zn oxides read 0.45 to 0.75, and no oxide of Hf or Zr could be checked. Other temperatures are nearly unchecked, and the cold values can be much lower still, as Si₃N₄'s was at 100 K.", "numerical_tests": "In tests on three to fourteen oxide cells each, other k-points, a higher cutoff or HSE06 moved the value at 300 K by under 2%. Twice the atoms moved Al₂O₃'s by 2%, and SiO₂'s by −1 ± 8%. VASP's force constants, with our own sum, agreed within 3% in two cells.", "at_300_k_w_per_m_k": 0.914, "its_standard_error_over_the_cells": 0.04, "by_cell_at_300_k_w_per_m_k": {"1": 0.794, "2": 0.915, "3": 0.928, "4": 0.844, "5": 1.1, "6": 0.904}, "thermal_diffusivity_at_300_k_mm2_per_s": 0.533, "by_temperature_w_per_m_k": {"100 K": 0.419, "150 K": 0.605, "200 K": 0.74, "250 K": 0.839, "300 K": 0.914, "400 K": 1.02, "500 K": 1.08, "600 K": 1.13}}, "minimum_thermal_conductivity": {"method": "Cahill and Pohl's formula, for comparison, with the speeds of sound from Voigt's averages of VASP's r²SCAN+rVV10 elastic constants. For those a learned potential proposed how the ions follow a strain.", "known_error": "For about 75 oxides and nitrides, the value at 300 K was a median 1.0 times the measured one, and 0.7 to 1.6 for eight in ten. Such cells' Young's moduli average about a fifth under the measured ones, so the speeds are probably a tenth low.", "longitudinal_and_transverse_speeds_km_per_s": [6.55, 3.92], "at_300_k_w_per_m_k": 1.2, "at_high_temperature_w_per_m_k": 1.4}, "thermodynamics": {"method": "Our harmonic sums over the same r²SCAN+rVV10 modes of our DFT code, at constant volume.", "known_error": "They weren't checked against measurements. They leave out anharmonicity, expansion, the glass transition and the configurational entropy.", "heat_capacity_j_per_g_k": {"100 K": 0.24, "150 K": 0.391, "200 K": 0.522, "250 K": 0.634, "300 K": 0.729, "400 K": 0.876, "500 K": 0.976, "600 K": 1.04}, "vibrational_entropy_at_300_k_j_per_k_and_mole_of_atoms": 13.0, "zero_point_energy_mev_per_atom": 107.0}, "vibrations": {"method": "Our sums over the same harmonic r²SCAN+rVV10 modes and Allen–Feldman diffusivities of our DFT code, with the cells pooled. A participation ratio is 1 where all atoms share a mode's energy equally.", "known_error": "They weren't checked against measurements. In four cells of various glasses, VASP's wavenumbers agreed within about 5 cm⁻¹ (root mean square). So small a cell describes the lowest band poorly, and overstates a localised mode's participation ratio.", "columns": ["per cent of the modes", "their mean diffusivity in mm²/s", "per cent of the conductivity at 300 K", "their mean participation ratio at Γ", "per cent of the infrared intensity at Γ, by the Born charges of every cell"], "by_wavenumber_per_cm": {"0 to 100": [4.7, 0.973, 14.6, 0.43, 0.0], "100 to 200": [10.4, 0.784, 25.4, 0.49, 0.2], "200 to 300": [11.5, 0.638, 21.2, 0.47, 0.7], "300 to 400": [13.5, 0.493, 17.3, 0.49, 4.0], "400 to 500": [11.1, 0.363, 9.1, 0.46, 8.2], "500 to 600": [6.0, 0.31, 3.5, 0.38, 3.0], "600 to 700": [5.8, 0.339, 3.0, 0.31, 3.1], "700 to 800": [7.4, 0.297, 2.7, 0.32, 6.2], "800 to 900": [7.2, 0.173, 1.2, 0.25, 10.9], "900 to 1000": [5.4, 0.121, 0.5, 0.13, 17.8], "1000 to 1100": [7.3, 0.207, 0.8, 0.19, 25.9], "1100 to 1200": [5.9, 0.27, 0.6, 0.19, 11.3], "1200 to 1300": [2.5, 0.176, 0.1, 0.07, 3.8], "1300 to 1400": [0.9, 0.07, 0.0, 0.03, 2.5], "1400 to 1500": [0.3, 0.081, 0.0, 0.03, 1.2], "1500 to 1600": [0.1, 0.031, 0.0, 0.02, 0.5], "1900 to 2000": [0.1, 0.031, 0.0, 0.02, 0.7]}}, "dielectric_response": {"method": "Perturbation theory in r²SCAN+rVV10 by our DFT code, on a shifted 2×2×2 mesh, with the ions' part from the harmonic modes at Γ. One soft mode can dominate that part in a cell, so these are medians over every cell.", "known_error": "These weren't themselves checked against measurements. In 356 oxide cells both constants were a median 2% above those of a method in VASP, whose static constant erred by about 25% against measured oxides. That one was 1.6 to 1.8 times too high for five of nine films with much La or Zr, and only 0.4 to 0.6 of the four highest measured constants, those of Nb₂O₅, SrTa₂O₆, LaLuO₃ and a bismuth borate.", "electronic_dielectric_constant": 2.39, "static_dielectric_constant": 4.33, "mean_born_charges_e": {"B": 2.02, "N": -1.93, "O": -1.67, "Si": 3.14}}, "notes_on_the_results": {"caution": ["In these cells, as last relaxed in r²SCAN+rVV10 by our DFT code, boron has only two neighbours within 2 Å at 2 of 10 sites. The learned potential's fast quench often leaves such atoms, which a real glass needn't have. In r²SCAN+rVV10, cells with them typically have a harmonic mode at 1,800 to 2,100 cm⁻¹, which cells without them lack."]}, "run_times": ["r²SCAN+rVV10 relaxation, perturbation theory with a field and Allen–Feldman sums in our DFT code, 6 runs (95 to 103 atoms): 321 to 453 s each on 16 vCPUs (AMD EPYC)."]}